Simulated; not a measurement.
{"property": "hyperfine couplings of a paramagnetic defect, as ESR and ENDOR would see them", "host": "hexagonal La₂O₃", "formula": "La2O3", "defect": "Fe on a site of La", "symbol": "Fe_La", "charge": 3, "spin_S": "2", "method": "Every coupling is calculated by DFT, and not measured, in the plane-wave PAW program VASP 6.6.1 (a patched build), with the tensors as in Szász, Hornos, Marsman and Gali (Phys. Rev. B 88, 075202). Each is under its method's name: the screened hybrid HSE06; DD-PBE0, an unscreened hybrid with a share of 1/ε∞ = 0.225 of exact exchange (with ε∞ from r²SCAN in our DFT code); the meta-GGA r²SCAN; or the GGA PBEsol. With less exact exchange a trapped carrier tends to spread further. The cell has 120 sites, on r²SCAN's lattice from our DFT code, with the Γ point alone, a cutoff of 400 eV and the PAW files Fe_pv, La_GW and O. The starting structure and the spin came from an earlier search over sites, shapes and spins, in r²SCAN and HSE06 in our DFT code. HSE06 relaxed it at that spin, aiming at forces under 0.05 eV/Å. Each method was then made self-consistent at that one structure and spin, from HSE06's orbitals. The contact term includes VASP's perturbative term for the core's polarisation at Fe and O, which VASP finds with a GGA's potential in every method. It leaves out the frozen core's polarisation at La. No quadrupole coupling is given for La, as the field gradient there depends too much on the PAW file or on spin–orbit coupling. No zero-field splitting is given, since this method can't give one for spins on heavier atoms or on separate anions. The calculation is scalar-relativistic, with no spin–orbit coupling, and so has no g shift and no orbital term. It has no vibrations either. Nuclear spins, moments and abundances are from EasySpin's table, after Stone (IAEA INDC(NDS)-0658 and 0650).", "lab_check": "For transition-metal guests' own nuclei, the method missed its check against 28 measured couplings: HSE06's median error in a coupling's size was 39%, with 8 within 30%. DD-PBE0's was 39%, r²SCAN's 51% and PBEsol's 48%. Even the 16 d³ and d⁵ ions of V to Fe, which have little orbital moment, were all too small in size in HSE06, by 30 to 57%. The 5 d⁷ and d⁸ ions of Co, Ni and Cu, whose orbital term is left out, were all too large, by 15 to 216%. For nuclei other than transition-metal guests' own, the method passed its check against 73 measured couplings of 45 centres: HSE06's median error in a coupling's size was 7%, with 65 within 30%. DD-PBE0's was 7%, r²SCAN's 10% and PBEsol's 19%. HSE06's median error in 16 measured quadrupole couplings' sizes was 8%, and 58 of 71 centres had the point group of their source's model. Signs weren't checked, and many of the measured values were read from abstracts or from others' tables. Another 8 measured centres have no finished calculation.", "known_error": "In tests in HSE06 on a few centres, the largest coupling of the atom with the most spin changed by up to 7% in a cell twice as large (5 centres, in SiC, AlN, Si₃N₄ and HfO₂), by up to 3% with a higher cutoff and finer grids (9 centres), and by under 1% when relaxed further (10). In the first two of those tests, weaker couplings changed by up to 11% and 6%. All of those were at the Γ point. For five more centres in smaller cells of InGaZnO₄, In₂O₃ and ZnO, three of them at a mean-value point, the higher cutoff and finer grids changed none by over 4%. In narrower gaps the spin reaches further, and the errors are larger: for Se⁺ in Si, in PBEsol, 512 sites on a mesh changed the nearest Si's coupling by about 20%, and a weaker one by over a factor of two. Each PAW file was tested on a few small radicals or free ions, against all-electron X2C in PySCF in the same functional, with the coupling's operator by our own code. Each isotope below has VASP's error in a for the worst test with s-like spin, and for the worst with pure p or d spin, whose a comes from polarisation alone, where there was such a test. Those errors are percentages of the all-electron HSE06 value, and a positive one lies on the side away from zero. With p or d spin, much of r²SCAN's and PBEsol's difference from HSE06 in a is this error in the core's treatment, so b and the atoms' spins compare the functionals more fairly. The field gradients weren't tested in that way. Quadrupole couplings of B, Zn, Ga, Ge and In may be somewhat off. Searching 47 defects again, with three times the random moves, found a state that was over 0.1 eV lower at 5 of their 154 stable charges (3%), all in oxides.", "definitions": "Couplings are for H = S·A·I, with the state's whole spin S, and include the sign of the isotope's magnetic moment. The isotropic part a is the contact term. The axial part b is half of the dipolar principal value of largest size, so an axial tensor has a + 2b along its axis and a − b across it. At g = 2, 28.0 MHz splits a line by 1 mT. Vzz is the electric field gradient's principal value of largest size, and η is |Vxx − Vyy|/|Vzz|. In the methods other than HSE06, b and Vzz are from the principal values whose axes lie nearest to HSE06's. An atom's spin is the net spin, in electrons, of all the space that is nearer to it than to any other atom, so a vacancy's is shared among its neighbours. The parts by angular momentum are those within its PAW sphere, which misses much of a diffuse orbital and can take in some of a neighbour's. Places are in Å from the defect's middle. They and the axes are in the Cartesian frame of the primitive cell below. A small v is a vacancy.", "notes": ["In the search this charge was never the lowest, at any Fermi level in the gap, so it would be seen only out of equilibrium, as after light or irradiation.", "The search met a lower state, at this charge or another, in which the host had rearranged further or another defect had formed. That state wasn't taken as a start.", "Another state, with S = 1, was relaxed too, and in HSE06 lies 0.32 eV above this one.", "In PBEsol a level is partly filled, or a filled one lies above an empty one, so there the state isn't a gapped ground state at this spin.", "Spin lies in the d shell of Fe. Except in high-spin d⁵ and octahedral d³, the missing orbital term can change its couplings by up to a factor of three, or even their sign."], "structure_in_HSE06": {"in_words": "One Fe lies 0.75 Å from a 7-fold site of La, with 4 O at 1.70 to 1.73 Å.", "atoms_as_element_x_y_z_spin": ["Fe 0.00 0.00 0.00 2.61", "O 1.35 0.99 0.32 0.12", "O -1.36 1.00 0.26 0.13", "O 0.02 0.01 -1.71 0.00", "O 0.03 -1.72 0.19 0.16", "O 0.01 2.47 2.38 0.91", "La 0.03 -2.32 -2.53 0.00", "La -2.00 1.22 -2.52 0.00", "La 2.05 1.22 -2.53 0.00", "O -2.29 -1.23 2.36 0.00", "O 2.34 -1.24 2.37 0.00"]}, "spin_on_all_atoms_by_element": {"HSE06": {"Fe": 2.61, "La": 0.03, "O": 1.36}, "DD-PBE0": {"Fe": 2.54, "La": 0.03, "O": 1.43}, "r²SCAN": {"Fe": 2.33, "La": 0.03, "O": 1.64}, "PBEsol": {"Fe": 2.13, "La": 0.05, "O": 1.82}}, "isotopes": {"⁵⁷Fe": {"I": "1/2", "γ/2π_MHz/T": 1.379, "natural_abundance_percent": 2.119, "tests_on_radicals": {"with pure d spin": {"all_electron_a_in_HSE06_MHz": -40.0, "VASP's_error_percent": {"HSE06": -3, "r²SCAN": 23, "PBEsol": 2}}}}, "¹⁷O": {"I": "5/2", "γ/2π_MHz/T": -5.774, "Q_barn": -0.0256, "natural_abundance_percent": 0.038, "tests_on_radicals": {"with s-like spin": {"all_electron_a_in_HSE06_MHz": -275, "VASP's_error_percent": {"HSE06": 3, "r²SCAN": 15, "PBEsol": 6}}, "with pure p spin": {"all_electron_a_in_HSE06_MHz": -58.8, "VASP's_error_percent": {"HSE06": 5, "r²SCAN": 69, "PBEsol": 19}}, "VASP's_error_in_b_in_HSE06_percent": 2}}, "¹³⁹La": {"I": "7/2", "γ/2π_MHz/T": 6.061, "Q_barn": 0.2, "natural_abundance_percent": 99.91, "tests_on_radicals": {"with pure d spin": "none", "with s-like spin": {"all_electron_a_in_HSE06_MHz": 2920, "VASP's_error_percent": {"HSE06": -8, "r²SCAN": -11, "PBEsol": -17}}, "VASP's_error_in_b_in_HSE06_percent": -2}}}, "about_the_shells": "No symmetry was imposed on the runs. The approximate point group has those of the crystal's operations that keep the nearby atoms within 0.07 Å (0.2 Å in a flexible network, if its bonds match), and the main spins and their couplings within 15%, in HSE06 or on a mesh if one was run. Spins and tensors are averaged over it, since the supercell and its k-point often have less symmetry than the defect. Where they split like nuclei by more than that, the group found is too low. A shell is the nuclei of one element that lie about as far from the defect's middle and whose principal values match within about 5% of the largest, by symmetry or by chance. Its values are their mean, and its place, neighbours and axis are those of one of them. Only the defect's own atoms, those with the most spin and the most strongly coupled are given, and none that lies nearly as close to the defect's image in the next cell. The values are for one frozen structure, whose spin can be gathered on fewer atoms than ESR finds. A real centre that hops or tunnels between like distortions shows their average, and one on another of the host's sites may differ.", "shells": [{"nucleus": "⁵⁷Fe", "count": 1, "role": "the defect's own and the one with the most spin in HSE06", "place_Å": "0.00 0.00 0.00", "neighbours": "4 O at 1.70 to 1.73 Å", "spin_on_each_atom": {"HSE06": 2.606, "DD-PBE0": 2.537, "r²SCAN": 2.33, "PBEsol": 2.134}, "spin_in_its_sphere_in_HSE06": {"s": 0.011, "p": 0.023, "d": 2.526}, "isotropic_a_MHz": {"HSE06": -9.66, "DD-PBE0": -9.88, "r²SCAN": -8.87, "PBEsol": -9.07}, "core's_part_of_a_in_HSE06_MHz": -21.0, "axial_b_MHz": {"HSE06": -1.29, "DD-PBE0": -1.35, "r²SCAN": -1.37, "PBEsol": -1.69}, "principal_values_in_HSE06_MHz": [-12.2, -8.64, -8.1], "axis_of_b_in_HSE06": "0.11 0.71 0.70"}, {"nucleus": "¹⁷O", "count": 1, "place_Å": "0.01 2.47 2.38", "from_the_nearest_atom_with_the_most_spin_Å": 3.43, "neighbours": "5 La at 2.61 to 2.81 Å and 4 O at 2.87 to 2.95 Å", "spin_on_each_atom": {"HSE06": 0.907, "DD-PBE0": 0.901, "r²SCAN": 0.841, "PBEsol": 0.622}, "spin_in_its_sphere_in_HSE06": {"s": 0.012, "p": 0.709}, "isotropic_a_MHz": {"HSE06": -10.4, "DD-PBE0": -10.0, "r²SCAN": -23.0, "PBEsol": -5.46}, "core's_part_of_a_in_HSE06_MHz": 27.7, "axial_b_MHz": {"HSE06": -32.3, "DD-PBE0": -32.1, "r²SCAN": -30.3, "PBEsol": -21.5}, "principal_values_in_HSE06_MHz": [-74.9, 22.1, 21.8], "axis_of_b_in_HSE06": "-0.05 0.60 0.80", "quadrupole_coupling_eQVzz/h_MHz": {"HSE06": -16.0, "DD-PBE0": -15.9, "r²SCAN": -14.7, "PBEsol": -9.79}, "η_in_HSE06": 0.0}, {"nucleus": "¹⁷O", "count": 1, "place_Å": "0.03 -1.72 0.19", "from_the_nearest_atom_with_the_most_spin_Å": 1.73, "neighbours": "1 Fe at 1.73 Å and 3 La at 2.65 to 2.79 Å", "spin_on_each_atom": {"HSE06": 0.161, "DD-PBE0": 0.166, "r²SCAN": 0.179, "PBEsol": 0.189}, "spin_in_its_sphere_in_HSE06": {"s": 0.005, "p": 0.121}, "isotropic_a_MHz": {"HSE06": -10.4, "DD-PBE0": -10.1, "r²SCAN": -12.0, "PBEsol": -7.29}, "core's_part_of_a_in_HSE06_MHz": 5.4, "axial_b_MHz": {"HSE06": -5.17, "DD-PBE0": -5.16, "r²SCAN": -5.02, "PBEsol": -4.78}, "principal_values_in_HSE06_MHz": [-20.8, -8.07, -2.42], "axis_of_b_in_HSE06": "-0.08 0.75 0.66", "quadrupole_coupling_eQVzz/h_MHz": {"HSE06": -2.14, "DD-PBE0": -2.11, "r²SCAN": -1.75, "PBEsol": -1.86}, "η_in_HSE06": 0.91}, {"nucleus": "¹⁷O", "count": 1, "place_Å": "1.35 0.99 0.32", "from_the_nearest_atom_with_the_most_spin_Å": 1.7, "neighbours": "1 Fe at 1.70 Å and 3 La at 2.65 to 2.94 Å", "spin_on_each_atom": {"HSE06": 0.12, "DD-PBE0": 0.141, "r²SCAN": 0.206, "PBEsol": 0.254}, "spin_in_its_sphere_in_HSE06": {"s": 0.005, "p": 0.091}, "isotropic_a_MHz": {"HSE06": -9.5, "DD-PBE0": -9.15, "r²SCAN": -11.3, "PBEsol": -5.81}, "core's_part_of_a_in_HSE06_MHz": 4.3, "axial_b_MHz": {"HSE06": 9.77, "DD-PBE0": 9.32, "r²SCAN": 7.83, "PBEsol": 6.99}, "principal_values_in_HSE06_MHz": [-20.0, -18.5, 10.0], "axis_of_b_in_HSE06": "0.92 0.15 0.35", "quadrupole_coupling_eQVzz/h_MHz": {"HSE06": -6.95, "DD-PBE0": -6.7, "r²SCAN": -5.8, "PBEsol": -5.01}, "η_in_HSE06": 0.42}, {"nucleus": "¹³⁹La", "count": 1, "place_Å": "0.03 4.66 3.80", "from_the_nearest_atom_with_the_most_spin_Å": 6.01, "neighbours": "7 O at 2.31 to 2.71 Å", "spin_on_each_atom": {"HSE06": 0.016, "DD-PBE0": 0.016, "r²SCAN": 0.015, "PBEsol": 0.014}, "spin_in_its_sphere_in_HSE06": {"s": 0.001, "p": 0.013, "d": -0.002, "f": 0.003}, "isotropic_a_MHz": {"HSE06": 1.99, "DD-PBE0": 1.01, "r²SCAN": 3.18, "PBEsol": -5.16}, "axial_b_MHz": {"HSE06": 8.43, "DD-PBE0": 8.54, "r²SCAN": 9.36, "PBEsol": 8.29}, "principal_values_in_HSE06_MHz": [18.8, -6.45, -6.42], "axis_of_b_in_HSE06": "0.00 0.86 0.51"}, {"nucleus": "¹⁷O", "count": 1, "place_Å": "-1.36 1.00 0.26", "from_the_nearest_atom_with_the_most_spin_Å": 1.71, "neighbours": "1 Fe at 1.71 Å and 3 La at 2.63 to 2.87 Å", "spin_on_each_atom": {"HSE06": 0.13, "DD-PBE0": 0.149, "r²SCAN": 0.204, "PBEsol": 0.246}, "spin_in_its_sphere_in_HSE06": {"s": 0.005, "p": 0.1}, "isotropic_a_MHz": {"HSE06": -9.38, "DD-PBE0": -9.1, "r²SCAN": -11.4, "PBEsol": -6.09}, "core's_part_of_a_in_HSE06_MHz": 4.63, "axial_b_MHz": {"HSE06": 8.93, "DD-PBE0": 8.56, "r²SCAN": 7.29, "PBEsol": 6.52}, "principal_values_in_HSE06_MHz": [-18.7, -17.9, 8.48], "axis_of_b_in_HSE06": "0.95 -0.07 -0.30", "quadrupole_coupling_eQVzz/h_MHz": {"HSE06": -6.22, "DD-PBE0": -6.02, "r²SCAN": -5.26, "PBEsol": -4.59}, "η_in_HSE06": 0.42}, {"nucleus": "¹³⁹La", "count": 1, "place_Å": "0.03 -2.32 -2.53", "from_the_nearest_atom_with_the_most_spin_Å": 3.44, "neighbours": "7 O at 2.32 to 2.79 Å", "spin_on_each_atom": {"HSE06": 0.005, "DD-PBE0": 0.005, "r²SCAN": 0.006, "PBEsol": 0.009}, "spin_in_its_sphere_in_HSE06": {"s": 0.001, "p": 0.002, "d": 0.001}, "isotropic_a_MHz": {"HSE06": 10.9, "DD-PBE0": 11.0, "r²SCAN": 12.0, "PBEsol": 13.1}, "axial_b_MHz": {"HSE06": 1.78, "DD-PBE0": 1.89, "r²SCAN": 2.17, "PBEsol": 2.71}, "principal_values_in_HSE06_MHz": [14.5, 9.38, 8.9], "axis_of_b_in_HSE06": "0.01 0.66 0.75"}, {"nucleus": "¹⁷O", "count": 1, "place_Å": "0.02 0.01 -1.71", "from_the_nearest_atom_with_the_most_spin_Å": 1.71, "neighbours": "1 Fe at 1.71 Å and 3 La at 2.47 to 2.50 Å", "spin_on_each_atom": {"HSE06": 0.003, "DD-PBE0": 0.019, "r²SCAN": 0.079, "PBEsol": 0.117}, "spin_in_its_sphere_in_HSE06": {"s": 0.002, "p": -0.007}, "isotropic_a_MHz": {"HSE06": -5.92, "DD-PBE0": -5.57, "r²SCAN": -5.56, "PBEsol": -3.08}, "core's_part_of_a_in_HSE06_MHz": 0.11, "axial_b_MHz": {"HSE06": 7.4, "DD-PBE0": 6.95, "r²SCAN": 5.47, "PBEsol": 4.65}, "principal_values_in_HSE06_MHz": [-14.0, -12.6, 8.88], "axis_of_b_in_HSE06": "0.00 -0.05 1.00", "quadrupole_coupling_eQVzz/h_MHz": {"HSE06": -9.17, "DD-PBE0": -8.97, "r²SCAN": -7.99, "PBEsol": -6.97}, "η_in_HSE06": 0.15}], "agreement_between_methods": {"about": "Each is against HSE06. The overlap is 1 − Σ|s − s′|/Σ(|s| + |s′|) over all atoms, and is 1 where their spins are the same. The counts and the mean are over the shells above that have a principal value of 5 MHz or more in HSE06, and the mean is of the changes' sizes, in the principal value whose axis lies nearest to that of HSE06's largest. DD-PBE0 has nearly HSE06's share of exact exchange in this host, so their agreement is little test.", "DD-PBE0": {"overlap_of_the_atoms'_spins": 0.98, "shells_with_the_same_sign_of_a": "8 of 8", "same_strongest_shell": true, "mean_change_in_the_largest_principal_value_percent": 3}, "r²SCAN": {"overlap_of_the_atoms'_spins": 0.92, "shells_with_the_same_sign_of_a": "8 of 8", "same_strongest_shell": true, "mean_change_in_the_largest_principal_value_percent": 9}, "PBEsol": {"overlap_of_the_atoms'_spins": 0.81, "shells_with_the_same_sign_of_a": "7 of 8", "same_strongest_shell": true, "mean_change_in_the_largest_principal_value_percent": 28}}, "host_crystal": {"space_group": "P-3m1", "primitive_cell_Å": ["3.9352 0.0000 0.0000", "-1.9676 3.4080 0.0000", "0.0000 0.0000 6.1270"], "supercell_matrix": [[2, 4, 0], [2, -2, 0], [-1, -2, -2]], "nearest_image_Å": 13.6}, "run_times": ["a rough start in PBEsol or PBEsol+U, an HSE06 relaxation, and the couplings in HSE06 and then in the three other methods, in VASP (120 atoms): 18,814 s on 16 vCPUs (AMD EPYC).", "a rough start in PBEsol or PBEsol+U and an HSE06 relaxation of the other state, in VASP (120 atoms): 12,738 s on 16 vCPUs (AMD EPYC)."]}